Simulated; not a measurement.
{"formula": "LaAuAsF", "space_group": "P4/nmm", "property": "Mössbauer parameters", "of": {"nucleus": "197Au"}, "method": {"name": "r²SCAN", "program": "dft", "known_error": "Those of linear gold(I) were 11 to 38% too small, and those of square-planar gold(III) up to 1.9 mm/s off, most of all where the measured one is near zero."}, "notes": ["Spin–orbit coupling is left out, which can move the gradients at and beside Au. In our tests it moved some heavy elements' by next to nothing, and Bi's in Bi₂Se₃ by over half."], "caution": "The crystal's structure or ground state is in some doubt; see the notes after the results.", "values": {"sites": {"Au": {"isomer_shift_mm_per_s": null, "quadrupole_splitting_mm_per_s": -0.02, "Vzz_1e21_V_per_m2": -0.23, "asymmetry": 0, "Vzz_axis": "along c"}}}, "structure": {"origin_choice": 2, "cell": {"a": 4.162, "c": 8.77}, "sites": [["La", "2c", 0.25, 0.25, 0.3199], ["Au", "2a", 0.75, 0.25, 0], ["As", "2c", 0.25, 0.25, 0.7967], ["F", "2b", 0.75, 0.25, 0.5]], "relaxed_in": "r²SCAN", "starting_structure": "a calculated one from the Alexandria database"}, "ground_state": {"method": "r²SCAN", "program": "dft", "energy_above_hull_meV_per_atom": 45, "magnetic_order": "none"}, "notes_on_the_results": {"notes": ["The parameters are for atoms at rest. Velocities are for the γ ray of 77.3 keV. The splitting has the sign of eQVzz, for the ground level's tabulated quadrupole moment Q of +547 mb (Stone, IAEA, INDC(NDS)-0833, 2021).", "At Au the isomer shift comes out as −0.67 mm/s.", "By Löwdin's projections in the DFT code, Au's d orbitals hold 9.69 electrons, and dxy + dx²−y² − (dxz + dyz)/2 − dz² is +0.04, with z along the axis of Vzz. These counts move charge from anions to cations, so they compare only between sites with like neighbours, and to about 0.03 electron. A positive imbalance makes Vzz more positive, but uneven p orbitals, which aren't counted, often outweigh it.", "The isomer shift is against a source in Pt, from the density at the nucleus by a straight line that is fitted to the measured shifts of 12 sites. It misses those by nearly a fifth of their range, so the shift isn't given as a value.", "The remaining notes are on the crystal's structure and ground state.", "The ground state's bands, in r²SCAN, touch or overlap only slightly, and that functional can close a real gap."]}, "run_times": {"this_property": ["r²SCAN single point with electric field gradients (8 atoms, 2,700 k-points): 50 s on 4 vCPUs (Intel Xeon).", "r²SCAN single point with electric field gradients on a coarser k-mesh as a check (8 atoms, 1,210 k-points): 21 s on 4 vCPUs (Intel Xeon).", "r²SCAN single point (8 atoms, 576 k-points): 20 s on 4 vCPUs (AMD EPYC).", "Together these used 6.1 vCPU-minutes."]}}